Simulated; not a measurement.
{"formula": "La4SiSbN", "space_group": "Cmcm", "property": "plasma frequency and Fermi velocity", "method": {"name": "r²SCAN+rVV10", "program": "The DFT code and BoltzTraP2 26.3.1", "known_error": "In our tests on 28 metals, its plasma frequencies missed the measured ones by 13% in the median and were mostly too high, most of all in the magnets Fe and FeSn, at 1.7 and 2.6 times the measured."}, "notes": ["BoltzTraP2 interpolated the bands from 240 irreducible k-points. The sums over the Fermi surface are at 300 K, without spin–orbit coupling. The plasma frequency is Drude's, unscreened. All electrons are taken to have one mean free path λ, which isn't calculated. Correlations that make electrons heavier are left out.", "These are the figures of the magnetic order that is given, and can change much with that order.", "The remaining notes are on the crystal's structure and ground state.", "r²SCAN+rVV10 can give a metal moments that are too large, or that the real one lacks, and can choose the wrong order."], "values": {"plasma_frequency_eV": 2.2, "rms_fermi_velocity_1e5_m_per_s": 3.17, "resistivity_times_mean_free_path_1e-16_ohm_m2": 34.7, "lowest_plasma_frequency_eV": 1.63, "highest_plasma_frequency_eV": 2.51, "resistivity_times_mean_free_path_along_best_axis_1e-16_ohm_m2": 28.1, "resistivity_times_mean_free_path_along_worst_axis_1e-16_ohm_m2": 55.8, "spin_polarisation_of_current_percent": 2}, "structure": {"cell": {"a": 6.796, "b": 17.285, "c": 6.779}, "sites": [["La", "4c", 0, 0.0661, 0.25], ["La", "4c", 0, 0.4176, 0.25], ["La", "8d", 0.25, 0.25, 0], ["Si", "4c", 0, 0.8858, 0.25], ["Sb", "4c", 0, 0.6098, 0.25], ["N", "4c", 0, 0.2792, 0.25]], "relaxed_in": "r²SCAN+rVV10", "starting_structure": "a calculated one from the Alexandria database"}, "ground_state": {"method": "r²SCAN+rVV10", "program": "dft", "energy_above_hull_meV_per_atom": 76, "magnetic_order": "ferromagnetic"}, "notes_on_the_results": {"notes": ["The plasma frequency is 2.51 eV along c, 2.36 along a and 1.63 along b, with a root mean square of 2.20.", "The resistivity times λ is 28.1 × 10⁻¹⁶ Ω m² along c, 30.2 along a and 55.8 along b, with a harmonic mean of 34.7.", "The mean plasma frequency is 1.57 eV for the majority spin and 1.54 eV for the minority spin, which add in squares. In these sums the two spins have 0.37 and 0.15 states per eV and atom, with root-mean-square velocities of 2.68 and 4.17 × 10⁵ m/s. With one relaxation time, the current's spin polarisation is 2%, in favour of the majority spin."]}, "run_times": {"this_property": ["r²SCAN+rVV10 single point with band energies, 5 runs (14 atoms, 216 k-points, spin-polarised): from 25 s (bands at 42 k-points) to 94 s (bands at 320 k-points) on 16 vCPUs (AMD EPYC), summing to 5.1 min.", "BoltzTraP2, band interpolation and Boltzmann transport, 3 runs (14 atoms, 15 bands): from 4 s (42 irreducible k-points) to 5 s (102 irreducible k-points) on 4 vCPUs (AMD EPYC), summing to 13 s.", "Together these used 82 vCPU-minutes."]}}